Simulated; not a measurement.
{"formula": "TlCu4S3", "space_group": "P4/mmm", "property": "relaxed structure and formation energy", "method": {"name": "r²SCAN", "program": "our DFT code", "known_error": "On compounds other than oxides and halides in our tests, it missed measured formation enthalpies by 0.06 eV per atom and volumes by 1.6% on average. Its competing phases and elements may have used any of our builds. Put on one zero, their energies agreed within 0.13 meV per atom in nine of ten, but about one magnetic run in fifty ended in another state."}, "notes": ["A learned potential took the relaxation's first steps, and DFT finished it. No distortion of lower symmetry was looked for, except any that an order of spins or orbitals brings, so the crystal may be unstable against one.", "The values with spin–orbit coupling rest on a further run, with no atom moved. All the others leave it out. In our tests on six compounds, our DFT code and VASP differed by 0.01 eV per atom on average in the coupling's effect on the formation energy.", "The hull is built from a list of measured and predicted phases of these elements, in the same method. Most of those were relaxed by a learned potential and then loosely by DFT, which in a few left the potential's cell as it was.", "In our tests the cohesive energies of 22 transition metals missed by 0.4 eV per atom on average, and a compound carries its elements' errors in proportion.", "Without spin–orbit coupling, which lowers free atoms of Tl, Pb, Bi and Po, the cohesive energy is too high.", "The states at the Fermi level are averaged over about 0.1 eV.", "A label such as S1 counts that element's sites, in the structure's order.", "The formation energy is relative to hcp Tl, fcc Cu and orthorhombic S₈.", "Our list of phases has no other structure of this formula, so none was compared."], "values": {"formation_energy_eV_per_atom": -0.301, "energy_above_hull_meV_per_atom": 6, "cohesive_energy_eV_per_atom": 3.62, "band_gap_eV": 0.0, "states_at_fermi_level_per_eV_per_atom": 0.45, "unenhanced_sommerfeld_coefficient_mJ_per_K2_per_mol_of_atoms": 1.05, "density_g_per_cm3": 6.58, "volume_Å3_per_atom": 17.5, "magnetic_order": "none", "formation_energy_with_spin_orbit_eV_per_atom": -0.281, "band_gap_with_spin_orbit_eV": 0.0, "states_at_fermi_level_with_spin_orbit_per_eV_per_atom": 0.46, "dimensions_of_bonding": 3, "is_polar": false, "nearest_neighbours_Å": {"Cu–S": 2.29, "Tl–S": 3.37}, "neighbours": {"Tl": "8 S at 3.37 Å [TlS₈ cube]", "Cu": "4 S (2 at 2.29 and 2 at 2.43 Å) and 5 Cu (4 at 2.73 and 1 at 2.97 Å) [CuS₄ tetrahedron, angles 105 to 115°]", "S1": "8 Cu at 2.43 Å", "S2": "4 Cu at 2.29 Å and 4 Tl at 3.37 Å"}, "shortest_distances_of_other_pairs_Å": {"Tl–Cu": 3.75, "Tl–Tl": 3.86}, "lowest_mixture_of_other_formulas": [{"formula": "Tl3Cu8S6", "space_group": "C2/m", "share_of_atoms": 0.531, "formation_energy_eV_per_atom": -0.317, "structure_is_by_analogy": true}, {"formula": "Cu3S2", "space_group": "P-42_1m", "share_of_atoms": 0.312, "formation_energy_eV_per_atom": -0.267, "structure_is_by_analogy": true}, {"formula": "TlCu2S2", "space_group": "I4/mmm", "share_of_atoms": 0.156, "formation_energy_eV_per_atom": -0.351, "structure_is_from": "the Materials Project"}], "energy_above_that_mixture_meV_per_atom": 6}, "structure": {"cell": {"a": 3.857, "c": 9.411}, "sites": [["Tl", "1a", 0, 0, 0], ["Cu", "4i", 0, 0.5, 0.3421], ["S", "1b", 0, 0, 0.5], ["S", "2h", 0.5, 0.5, 0.2107]], "relaxed_in": "r²SCAN", "before_relaxation": {"source": "a calculated one from the Materials Project", "space_group": "P4/mmm", "cell": {"a": 3.852, "c": 9.399}, "sites": [["Tl", "1a", 0, 0, 0], ["Cu", "4i", 0, 0.5, 0.3409], ["S", "1b", 0, 0, 0.5], ["S", "2h", 0.5, 0.5, 0.2095]]}}, "notes_on_the_results": {"notes": ["Through its 8 S, Tl shares faces with 4 Tl, edges with 4 Tl and 8 Cu, and corners with 16 Cu. Through its 4 S, Cu shares edges with 2 Tl and 5 Cu, and corners with 4 Tl and 10 Cu (Cu–S–Cu 105 to 180°).", "The relaxed crystal is itself among the listed phases, one from the Materials Project, and the Materials Project or the COD lists a sample in its space group.", "No lower state came from starting with parallel spins."]}, "run_times": {"relaxation_and_ground_state": ["Our DFT code, r²SCAN single point, 4 runs (8 atoms): from 9 s (72 k-points, spin-polarised) to 14 s (256 k-points, spin-polarised, light settings) on 4 vCPUs (AMD EPYC), summing to 43 s.", "Our DFT code, r²SCAN relaxation (8 atoms, 256 k-points, 5 steps): 20 s on 4 vCPUs (AMD EPYC).", "Our DFT code, r²SCAN relaxation (8 atoms, 648 k-points, 5 steps): 11 s on 16 vCPUs (AMD EPYC).", "Our DFT code, r²SCAN single point with band energies (8 atoms, 294 k-points, bands at 160 k-points): 18 s on 4 vCPUs (AMD EPYC).", "Our DFT code, r²SCAN single point with density of states (8 atoms, 128 k-points, 1,024-point k-mesh for the density of states): 6 s on 4 vCPUs (AMD EPYC).", "Our DFT code, r²SCAN+SOC single point with density of states (8 atoms, 128 k-points, 1,024-point k-mesh for the density of states): 11 s on 16 vCPUs (AMD EPYC).", "Together these used 12 vCPU-minutes."]}}